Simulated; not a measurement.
{"formula": "Ba3CuNb2O9", "space_group": "C2/m", "property": "electronic permittivity and Born charges", "method": {"name": "HSE06 perturbation theory, with the ions held, on the structure from r²SCAN, in its magnetic order", "program": "dft", "known_error": "In our tests of HSE06 on 15 magnetic insulators, beside four in which it gave no value or didn't finish, the electronic permittivity was typically 6% from the measured one, and no crystal's mean error was much over 10%, except in two compounds of Eu, whose values were 20 and 51% too high."}, "notes": ["The indices and the reflectance, at normal incidence, hold well below the gap and above the vibrations, and the polarisability is by Clausius and Mossotti's relation. A single permittivity is a mean over directions, and the single index and the reflectance follow from the mean electronic permittivity. The principal indices are listed lowest first, and the birefringence is their spread.", "Tensors have x along a and y in the plane of a and b, and a Born tensor is that of the atom at its site's listed position, with a row for each direction of the field. An element's sites are numbered in the structure's order.", "The structure's stability wasn't tested in HSE06.", "The remaining notes are on the crystal's structure and ground state.", "r²SCAN can choose the wrong magnetic order, or give one to a crystal that really has none."], "caution": "Some of these results are doubtful; see the notes after them.", "structure": {"cell": {"a": 9.893, "b": 5.857, "c": 7.112, "beta": 92.64}, "sites": [["Ba", "2a", 0, 0, 0], ["Ba", "4i", 0.3359, 0, 0.3359], ["Cu", "2c", 0, 0, 0.5], ["Nb", "4i", 0.3295, 0, 0.8225], ["O", "2b", 0, 0.5, 0], ["O", "4e", 0.25, 0.25, 0], ["O", "4i", 0.1594, 0, 0.6723], ["O", "8j", 0.0937, 0.2628, 0.3227]], "relaxed_in": "r²SCAN", "starting_structure": "a calculated one from the Alexandria database"}, "values": {"electronic_permittivity": 4.61, "refractive_index": 2.15, "principal_refractive_indices": [2.123, 2.142, 2.174], "birefringence": 0.052, "reflectance_below_the_gap": 0.133, "electronic_polarisability_Å3_per_formula_unit": 26.8, "electronic_permittivity_tensor": [[4.68, 0, 0.09], [0, 4.59, 0], [0.09, 0, 4.55]], "born_charges_e": [{"site": "Ba1", "mean": 2.75, "tensor": [[2.97, 0, 0.03], [0, 3.02, 0], [-0.03, 0, 2.27]]}, {"site": "Ba2", "mean": 2.78, "tensor": [[2.65, 0, -0.06], [0, 2.68, 0], [0.01, 0, 3.02]]}, {"site": "Cu", "mean": 2.86, "tensor": [[2.95, 0, 0.18], [0, 2.69, 0], [0.14, 0, 2.93]]}, {"site": "Nb", "mean": 6.91, "tensor": [[7.14, 0, 0.22], [0, 6.98, 0], [0.22, 0, 6.61]]}, {"site": "O1", "mean": -3.05, "tensor": [[-4.29, 0, -1.9], [0, -1.79, 0], [-1.75, 0, -3.07]]}, {"site": "O2", "mean": -3.04, "tensor": [[-2.5, 0.97, 0.82], [0.96, -3.64, -1.45], [0.72, -1.29, -2.98]]}, {"site": "O3", "mean": -2.65, "tensor": [[-3.53, 0, -1.12], [0, -1.83, 0], [-1.17, 0, -2.58]]}, {"site": "O4", "mean": -2.64, "tensor": [[-2.29, -0.63, 0.5], [-0.65, -3.08, 0.82], [0.52, 0.81, -2.56]]}]}, "ground_state": {"method": "r²SCAN", "program": "dft", "energy_above_hull_meV_per_atom": 0, "magnetic_order": "antiferromagnetic"}, "notes_on_the_results": {"notes": ["Where the gap without exact exchange is narrow or closed, as it is here, HSE06's electronic permittivity can be far off.", "The remaining notes are on the crystal's structure and ground state.", "The crystal's relaxation began in space group P-3m1 with 15 atoms in the primitive cell, and didn't keep that symmetry.", "Without a U, the gap in r²SCAN of a compound with moments on an open d shell can be several times too narrow."]}, "run_times": {"this_property": ["HSE06 single point (30 atoms, 24 k-points, spin-polarised): 86 s on 16 vCPUs (Intel Xeon).", "HSE06 DFPT permittivity and Born charges with their ground state (30 atoms, 24 k-points, further k-points of its own for the field's response, spin-polarised): 16 min on 32 vCPUs (AMD EPYC).", "Together these used 9.0 vCPU-hours."]}}